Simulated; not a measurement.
{"formula": "C3H5N5O6", "space_group": "P-1", "property": "spin–orbit splittings at the band edges", "method": {"name": "r²SCAN with spin–orbit coupling", "program": "dft", "known_error": "In our tests on 11 semiconductors with no atom heavier than tellurium, r²SCAN's split-off energies were typically 5% under the measured ones (in Carrier and Wei, arXiv:cond-mat/0403409), while its gaps are usually too narrow, and its spin splittings have had only one test against measurement (Sakano et al., arXiv:1205.3005)."}, "notes": ["The bands, and so the gap, were made self-consistent with spin–orbit coupling, with no atom moved.", "The crystal has an inversion, which with time reversal keeps every level twofold, so no band's spins are split.", "Coordinates of k are in the reciprocal axes of the conventional cell.", "The remaining notes are on the crystal's structure and ground state.", "In a crystal of molecules, the gap in r²SCAN+rVV10 was typically 35 to 45% narrower than by G₀W₀ in our tests."], "values": {"r²SCAN_gap_without_the_coupling_eV": 2.81, "r²SCAN_gap_with_the_coupling_eV": 2.81, "valence_top_at": "zone-boundary point k = (0, 0.5, 0)", "conduction_bottom_at": "zone-boundary point k = (0.5, 0, −0.5)", "valence_spin_splitting_meV": 0, "valence_spin_splitting_coefficient_α_eV_Å": 0, "conduction_spin_splitting_meV": 0, "conduction_spin_splitting_coefficient_α_eV_Å": 0}, "structure": {"cell": {"a": 6.521, "b": 7.966, "c": 8.424, "alpha": 63.09, "beta": 84.7, "gamma": 66.86}, "sites": [["C", "2i", 0.0467, 0.0063, 0.2577], ["C", "2i", 0.1547, 0.1055, 0.1044], ["C", "2i", 0.3214, 0.2853, 0.9338], ["H", "2i", 0.196, 0.4172, 0.1709], ["H", "2i", 0.2145, 0.2826, 0.4798], ["H", "2i", 0.3583, 0.4305, 0.4505], ["H", "2i", 0.4054, 0.3879, 0.8664], ["H", "2i", 0.4607, 0.2448, 0.3857], ["O", "2i", 0.08, 0.6997, 0.501], ["O", "2i", 0.1946, 0.5013, 0.2306], ["O", "2i", 0.2606, 0.7037, 0.846], ["O", "2i", 0.2789, 0.9606, 0.604], ["O", "2i", 0.309, 0.1714, 0.8623], ["O", "2i", 0.3641, 0.724, 0.3514], ["N", "2i", 0.1631, 0.8035, 0.3751], ["N", "2i", 0.1722, 0.8839, 0.7287], ["N", "2i", 0.1972, 0.0515, 0.9762], ["N", "2i", 0.2291, 0.2537, 0.0823], ["N", "2i", 0.3146, 0.3533, 0.3985]], "relaxed_in": "r²SCAN+rVV10", "starting_structure": "a measured one from the Crystallography Open Database"}, "ground_state": {"method": "r²SCAN+rVV10", "program": "dft", "energy_above_hull_meV_per_atom": 639, "magnetic_order": "none"}, "notes_on_the_results": {"notes": ["Without the coupling, neither edge is a threefold level that lies clear of the other bands, so no split-off energy is given."]}, "run_times": {"this_property": ["r²SCAN single point, 2 runs (38 atoms): 9 s (36 k-points) and 19 s (120 k-points) on 16 vCPUs (Intel Xeon).", "r²SCAN single point with band energies, 3 runs (38 atoms, 36 k-points): from 10 s (bands at 15 k-points) to 34 s (bands at 145 k-points) on 16 vCPUs (Intel Xeon), summing to 65 s.", "r²SCAN+SOC single point with band energies (38 atoms, 36 k-points, with a search for the band edges over many further k-points): 27 s on 16 vCPUs (Intel Xeon).", "Together these used 32 vCPU-minutes."]}}